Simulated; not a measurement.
{"material": "amorphous La₀.₇Ta₀.₃O₁.₈ on 4H-SiC", "family": "amorphous insulators on GaN and silicon carbide", "design": {"channel": "4H-SiC", "host": "La", "guest": "Ta", "share": 0.3, "nitrogen": 0}, "what": "one periodic stack of amorphous La₀.₇Ta₀.₃O₁.₈ and 4H-SiC(0001), with two interfaces", "formula": "La21Ta9C120H24O66Si120", "method": "Quenched from the melt with the learned potential PET-MAD, and partly relaxed in r²SCAN with the channel's inner planes held. The barriers use this stack's line-up, HSE06 edges for the channel, and dielectric-dependent PBE0 edges for the vibrating glass. The channel is two mirrored halves, whose backs are capped with hydrogen and face each other across a gap.", "check_against_measurements": {"summary": "Barriers for holes were compared with 18 photoemission values from three groups, mostly of simple oxides on GaN. A change of insulator within one group's values was 0.63 eV off, against 1.03 eV for predicting no change, but among the metal oxides alone it was hardly better than predicting no change. Barriers for electrons failed the same check (1.6 eV off, no better than no change), and oxynitrides, the interface's own dipole and the other properties are unchecked.", "properties": {"barrier for holes": {"bar": "missed, with an error in a change of 0.63 eV, where 0.5 was allowed and predicting no change gives 1.03", "least_change_taken_as_resolved": "0.65 eV"}}, "failed": {"barrier for electrons": "an error in a change of 1.63 eV, against a bar of 0.50 and 1.60 for predicting no change"}}, "known_limit": "Against 12 measured cases on GaN and SiC, ten of this method's conduction edges were within about 0.8 eV, as often high as low. MgO's was about 3 eV too low, and that of an oxide of Al and Ti 1.5 eV too high. So a change in the barrier for electrons between insulators was no better than predicting none.", "caveats": ["By our own rule, a cell is partly crystallised if its cations' strongest Bragg peak is over half a perfect crystal's. Glassy ones have 0.15 to 0.4 of it, and some lie between.", "The hybrid's gaps of these glasses can miss those of real films by about 2 eV either way. Silica's is 9.9 eV against a measured 8.9 (Afanas'ev and Stesmans, 2000), and MgO's barriers on GaN are 2.3 eV for holes and 0.1 for electrons, against a measured 1.2 and 2.8 (Supardan and colleagues, 2019)."], "quench_ps": 13.8, "partly_crystallised": false, "strongest_bragg_peak_of_the_cations": 0.448, "barriers_ev": {"electrons": 1.075, "holes": 1.458}, "r2scan_gap_at_one_k_point_ev": 1.852, "largest_force_left_ev_angstrom": 0.592, "structure_from_learned_potential": {"lattice_angstrom": [[9.228, 5.328, 0.0], [-9.228, 5.328, 0.0], [0.0, 0.0, 45.516]], "sites_fractional": [["Si", 0.0021, 0.505, 0.6028], ["Si", 0.1635, 0.8342, 0.6029], ["Si", 0.9963, 0.0012, 0.6019], ["Si", 0.1612, 0.3319, 0.6025], ["Si", 0.3325, 0.6668, 0.6041], ["Si", 0.3316, 0.167, 0.6014], ["Si", 0.4999, 0.5022, 0.6036], ["Si", 0.6659, 0.8341, 0.5997], ["Si", 0.4964, 0.0, 0.6009], ["Si", 0.6652, 0.3345, 0.6018], ["Si", 0.8353, 0.6723, 0.6024], ["Si", 0.8292, 0.1647, 0.6017], ["C", 0.1681, 0.6694, 0.5887], ["C", 0.3304, 0.9997, 0.5879], ["C", 0.1648, 0.1673, 0.5883], ["C", 0.332, 0.5001, 0.5894], ["C", 0.4972, 0.8331, 0.5884], ["C", 0.4995, 0.3358, 0.5884], ["C", 0.6655, 0.6664, 0.5883], ["C", 0.8315, 0.0012, 0.5872], ["C", 0.6641, 0.1674, 0.5879], ["C", 0.8327, 0.502, 0.5891], ["C", 0.9996, 0.836, 0.5879], ["C", 0.9963, 0.3341, 0.5885], ["Si", 0.1671, 0.6671, 0.5473], ["Si", 0.3324, 0.9996, 0.5467], ["Si", 0.1664, 0.1668, 0.5469], ["Si", 0.333, 0.5, 0.5475], ["Si", 0.4994, 0.8329, 0.5467], ["Si", 0.4999, 0.3341, 0.5469], ["Si", 0.6664, 0.6665, 0.5468], ["Si", 0.8329, 0.9999, 0.5462], ["Si", 0.6663, 0.1671, 0.5466], ["Si", 0.8333, 0.5003, 0.5472], ["Si", 0.0002, 0.8337, 0.5468], ["Si", 0.9995, 0.3337, 0.5471], ["C", 0.1667, 0.5, 0.533], ["C", 0.3333, 0.8333, 0.533], ["C", 0.1667, 1.0, 0.533], ["C", 0.3333, 0.3333, 0.533], ["C", 0.5, 0.6667, 0.533], ["C", 0.5, 0.1667, 0.533], ["C", 0.6667, 0.5, 0.533], ["C", 0.8333, 0.8333, 0.533], ["C", 0.6667, 1.0, 0.533], ["C", 0.8333, 0.3333, 0.533], ["C", 0.0, 0.6667, 0.533], ["C", 0.0, 0.1667, 0.533], ["Si", 0.1667, 0.5, 0.4914], ["Si", 0.3333, 0.8333, 0.4914], ["Si", 0.1667, 1.0, 0.4914], ["Si", 0.3333, 0.3333, 0.4914], ["Si", 0.5, 0.6667, 0.4914], ["Si", 0.5, 0.1667, 0.4914], ["Si", 0.6667, 0.5, 0.4914], ["Si", 0.8333, 0.8333, 0.4914], ["Si", 0.6667, 1.0, 0.4914], ["Si", 0.8333, 0.3333, 0.4914], ["Si", 0.0, 0.6667, 0.4914], ["Si", 0.0, 0.1667, 0.4914], ["C", 0.1667, 0.6667, 0.4776], ["C", 0.3333, 0.0, 0.4776], ["C", 0.1667, 0.1667, 0.4776], ["C", 0.3333, 0.5, 0.4776], ["C", 0.5, 0.8333, 0.4776], ["C", 0.5, 0.3333, 0.4776], ["C", 0.6667, 0.6667, 0.4776], ["C", 0.8333, 0.0, 0.4776], ["C", 0.6667, 0.1667, 0.4776], ["C", 0.8333, 0.5, 0.4776], ["C", 0.0, 0.8333, 0.4776], ["C", 0.0, 0.3333, 0.4776], ["Si", 0.1667, 0.6667, 0.4361], ["Si", 0.3333, 0.0, 0.4361], ["Si", 0.1667, 0.1667, 0.4361], ["Si", 0.3333, 0.5, 0.4361], ["Si", 0.5, 0.8333, 0.4361], ["Si", 0.5, 0.3333, 0.4361], ["Si", 0.6667, 0.6667, 0.4361], ["Si", 0.8333, 0.0, 0.4361], ["Si", 0.6667, 0.1667, 0.4361], ["Si", 0.8333, 0.5, 0.4361], ["Si", 0.0, 0.8333, 0.4361], ["Si", 0.0, 0.3333, 0.4361], ["C", 1.0, 0.5, 0.4224], ["C", 0.1667, 0.8333, 0.4224], ["C", 0.0, 0.0, 0.4224], ["C", 0.1667, 0.3333, 0.4224], ["C", 0.3333, 0.6667, 0.4224], ["C", 0.3333, 0.1667, 0.4224], ["C", 0.5, 0.5, 0.4224], ["C", 0.6667, 0.8333, 0.4224], ["C", 0.5, 1.0, 0.4224], ["C", 0.6667, 0.3333, 0.4224], ["C", 0.8333, 0.6667, 0.4224], ["C", 0.8333, 0.1667, 0.4224], ["Si", 1.0, 0.5, 0.3808], ["Si", 0.1667, 0.8333, 0.3808], ["Si", 0.0, 0.0, 0.3808], ["Si", 0.1667, 0.3333, 0.3808], ["Si", 0.3333, 0.6667, 0.3808], ["Si", 0.3333, 0.1667, 0.3808], ["Si", 0.5, 0.5, 0.3808], ["Si", 0.6667, 0.8333, 0.3808], ["Si", 0.5, 1.0, 0.3808], ["Si", 0.6667, 0.3333, 0.3808], ["Si", 0.8333, 0.6667, 0.3808], ["Si", 0.8333, 0.1667, 0.3808], ["C", 0.1667, 0.6667, 0.3669], ["C", 0.3333, 0.0, 0.3669], ["C", 0.1667, 0.1667, 0.3669], ["C", 0.3333, 0.5, 0.3669], ["C", 0.5, 0.8333, 0.3669], ["C", 0.5, 0.3333, 0.3669], ["C", 0.6667, 0.6667, 0.3669], ["C", 0.8333, 0.0, 0.3669], ["C", 0.6667, 0.1667, 0.3669], ["C", 0.8333, 0.5, 0.3669], ["C", 0.0, 0.8333, 0.3669], ["C", 0.0, 0.3333, 0.3669], ["H", 0.1667, 0.6667, 0.3434], ["H", 0.3333, 0.0, 0.3434], ["H", 0.1667, 0.1667, 0.3434], ["H", 0.3333, 0.5, 0.3434], ["H", 0.5, 0.8333, 0.3434], ["H", 0.5, 0.3333, 0.3434], ["H", 0.6667, 0.6667, 0.3434], ["H", 0.8333, 0.0, 0.3434], ["H", 0.6667, 0.1667, 0.3434], ["H", 0.8333, 0.5, 0.3434], ["H", 0.0, 0.8333, 0.3434], ["H", 0.0, 0.3333, 0.3434], ["Si", 0.9957, 0.4944, 0.9993], ["Si", 0.1722, 0.8419, 0.9992], ["Si", 0.9999, 0.0008, 0.0079], ["Si", 0.1578, 0.3287, 0.0005], ["Si", 0.3331, 0.668, 0.9975], ["Si", 0.3322, 0.1721, 0.0011], ["Si", 0.5052, 0.5024, 0.0002], ["Si", 0.6677, 0.8306, 0.9989], ["Si", 0.4989, 0.0006, 0.0006], ["Si", 0.6657, 0.3315, 0.9988], ["Si", 0.8357, 0.6666, 0.998], ["Si", 0.8314, 0.1695, 0.9992], ["C", 0.1648, 0.6673, 0.0117], ["C", 0.3344, 0.0045, 0.0143], ["C", 0.165, 0.1673, 0.0154], ["C", 0.332, 0.4989, 0.0121], ["C", 0.5003, 0.8322, 0.0129], ["C", 0.5022, 0.3349, 0.0139], ["C", 0.6713, 0.6684, 0.0136], ["C", 0.8323, 0.0017, 0.0128], ["C", 0.666, 0.1668, 0.0138], ["C", 0.8321, 0.4994, 0.0128], ["C", 0.0008, 0.8333, 0.0133], ["C", 0.9958, 0.3322, 0.0146], ["Si", 0.1667, 0.6666, 0.0544], ["Si", 0.3339, 0.0007, 0.0555], ["Si", 0.1669, 0.1673, 0.0567], ["Si", 0.3332, 0.5005, 0.0545], ["Si", 0.4995, 0.8323, 0.0548], ["Si", 0.5012, 0.3337, 0.0553], ["Si", 0.6673, 0.6666, 0.0551], ["Si", 0.8324, 0.0005, 0.0558], ["Si", 0.6667, 0.1673, 0.0552], ["Si", 0.8326, 0.4995, 0.0548], ["Si", 0.0, 0.8324, 0.0559], ["Si", 0.999, 0.3337, 0.0556], ["C", 0.1667, 0.5, 0.069], ["C", 0.3333, 0.8333, 0.069], ["C", 0.1667, 1.0, 0.069], ["C", 0.3333, 0.3333, 0.069], ["C", 0.5, 0.6667, 0.069], ["C", 0.5, 0.1667, 0.069], ["C", 0.6667, 0.5, 0.069], ["C", 0.8333, 0.8333, 0.069], ["C", 0.6667, 1.0, 0.069], ["C", 0.8333, 0.3333, 0.069], ["C", 0.0, 0.6667, 0.069], ["C", 0.0, 0.1667, 0.069], ["Si", 0.1667, 0.5, 0.1106], ["Si", 0.3333, 0.8333, 0.1106], ["Si", 0.1667, 1.0, 0.1106], ["Si", 0.3333, 0.3333, 0.1106], ["Si", 0.5, 0.6667, 0.1106], ["Si", 0.5, 0.1667, 0.1106], ["Si", 0.6667, 0.5, 0.1106], ["Si", 0.8333, 0.8333, 0.1106], ["Si", 0.6667, 1.0, 0.1106], ["Si", 0.8333, 0.3333, 0.1106], ["Si", 0.0, 0.6667, 0.1106], ["Si", 0.0, 0.1667, 0.1106], ["C", 0.1667, 0.6667, 0.1245], ["C", 0.3333, 0.0, 0.1245], ["C", 0.1667, 0.1667, 0.1245], ["C", 0.3333, 0.5, 0.1245], ["C", 0.5, 0.8333, 0.1245], ["C", 0.5, 0.3333, 0.1245], ["C", 0.6667, 0.6667, 0.1245], ["C", 0.8333, 0.0, 0.1245], ["C", 0.6667, 0.1667, 0.1245], ["C", 0.8333, 0.5, 0.1245], ["C", 0.0, 0.8333, 0.1245], ["C", 0.0, 0.3333, 0.1245], ["Si", 0.1667, 0.6667, 0.166], ["Si", 0.3333, 0.0, 0.166], ["Si", 0.1667, 0.1667, 0.166], ["Si", 0.3333, 0.5, 0.166], ["Si", 0.5, 0.8333, 0.166], ["Si", 0.5, 0.3333, 0.166], ["Si", 0.6667, 0.6667, 0.166], ["Si", 0.8333, 0.0, 0.166], ["Si", 0.6667, 0.1667, 0.166], ["Si", 0.8333, 0.5, 0.166], ["Si", 0.0, 0.8333, 0.166], ["Si", 0.0, 0.3333, 0.166], ["C", 1.0, 0.5, 0.1797], ["C", 0.1667, 0.8333, 0.1797], ["C", 0.0, 0.0, 0.1797], ["C", 0.1667, 0.3333, 0.1797], ["C", 0.3333, 0.6667, 0.1797], ["C", 0.3333, 0.1667, 0.1797], ["C", 0.5, 0.5, 0.1797], ["C", 0.6667, 0.8333, 0.1797], ["C", 0.5, 1.0, 0.1797], ["C", 0.6667, 0.3333, 0.1797], ["C", 0.8333, 0.6667, 0.1797], ["C", 0.8333, 0.1667, 0.1797], ["Si", 1.0, 0.5, 0.2213], ["Si", 0.1667, 0.8333, 0.2213], ["Si", 0.0, 0.0, 0.2213], ["Si", 0.1667, 0.3333, 0.2213], ["Si", 0.3333, 0.6667, 0.2213], ["Si", 0.3333, 0.1667, 0.2213], ["Si", 0.5, 0.5, 0.2213], ["Si", 0.6667, 0.8333, 0.2213], ["Si", 0.5, 1.0, 0.2213], ["Si", 0.6667, 0.3333, 0.2213], ["Si", 0.8333, 0.6667, 0.2213], ["Si", 0.8333, 0.1667, 0.2213], ["C", 0.1667, 0.6667, 0.2351], ["C", 0.3333, 0.0, 0.2351], ["C", 0.1667, 0.1667, 0.2351], ["C", 0.3333, 0.5, 0.2351], ["C", 0.5, 0.8333, 0.2351], ["C", 0.5, 0.3333, 0.2351], ["C", 0.6667, 0.6667, 0.2351], ["C", 0.8333, 0.0, 0.2351], ["C", 0.6667, 0.1667, 0.2351], ["C", 0.8333, 0.5, 0.2351], ["C", 0.0, 0.8333, 0.2351], ["C", 0.0, 0.3333, 0.2351], ["H", 0.1667, 0.6667, 0.2586], ["H", 0.3333, 0.0, 0.2586], ["H", 0.1667, 0.1667, 0.2586], ["H", 0.3333, 0.5, 0.2586], ["H", 0.5, 0.8333, 0.2586], ["H", 0.5, 0.3333, 0.2586], ["H", 0.6667, 0.6667, 0.2586], ["H", 0.8333, 0.0, 0.2586], ["H", 0.6667, 0.1667, 0.2586], ["H", 0.8333, 0.5, 0.2586], ["H", 0.0, 0.8333, 0.2586], ["H", 0.0, 0.3333, 0.2586], ["Ta", 0.0591, 0.3097, 0.8672], ["O", 0.3336, 0.6709, 0.9612], ["La", 0.0691, 0.6792, 0.9326], ["O", 0.8995, 0.2143, 0.8395], ["O", 0.01, 0.5162, 0.6384], ["O", 0.6591, 0.1616, 0.9123], ["La", 0.1923, 0.6952, 0.6756], ["O", 0.8001, 0.371, 0.714], ["O", 0.7177, 0.9546, 0.7848], ["O", 0.7695, 0.8016, 0.6886], ["O", 0.1828, 0.1724, 0.7071], ["O", 0.4624, 0.6325, 0.7436], ["O", 0.8323, 0.476, 0.9149], ["O", 0.4732, 0.7082, 0.8056], ["O", 0.2225, 0.3433, 0.7559], ["La", 0.3058, 0.3965, 0.6741], ["O", 0.7341, 0.4014, 0.7718], ["O", 0.9282, 0.2584, 0.7597], ["O", 0.7128, 0.5908, 0.7304], ["O", 0.3456, 0.1683, 0.637], ["Ta", 0.5517, 0.9246, 0.8056], ["O", 0.5216, 0.5103, 0.9646], ["O", 0.62, 0.9274, 0.7187], ["O", 0.5194, 0.6758, 0.9088], ["O", 0.3283, 0.999, 0.6857], ["Ta", 0.3594, 0.5353, 0.7761], ["O", 0.5472, 0.3043, 0.8367], ["La", 0.4086, 0.657, 0.8597], ["O", 0.4704, 0.3554, 0.9113], ["O", 0.552, 0.9259, 0.8478], ["La", 0.7056, 0.5613, 0.8214], ["O", 0.2491, 0.421, 0.8879], ["O", 0.6558, 0.3241, 0.6387], ["O", 0.1089, 0.1689, 0.8579], ["O", 0.8541, 0.6714, 0.9623], ["O", 0.4536, 0.4415, 0.7953], ["La", 0.3732, 0.3054, 0.8645], ["O", 0.4956, 0.0061, 0.637], ["Ta", 0.4991, 0.1623, 0.6625], ["O", 0.2074, 0.0586, 0.8046], ["O", 0.2309, 0.7957, 0.8365], ["O", 0.3686, 0.0774, 0.878], ["O", 0.9824, 0.0012, 0.6371], ["O", 0.32, 0.1909, 0.9663], ["O", 0.1485, 0.325, 0.638], ["O", 0.5535, 0.5576, 0.857], ["O", 0.8164, 0.1503, 0.6372], ["O", 0.411, 0.9292, 0.7812], ["La", 0.9765, 0.0267, 0.8112], ["O", 0.9549, 0.6504, 0.6941], ["O", 0.8397, 0.6836, 0.6378], ["Ta", 0.2455, 0.8772, 0.8727], ["O", 0.3388, 0.672, 0.6399], ["O", 0.4706, 0.2903, 0.688], ["La", 0.6789, 0.9459, 0.6699], ["O", 0.1834, 0.9396, 0.7378], ["Ta", 0.8188, 0.3095, 0.9335], ["La", 0.673, 0.5796, 0.9237], ["O", 0.9146, 0.1485, 0.7045], ["La", 0.4484, 0.2082, 0.7922], ["O", 0.6805, 0.8328, 0.9635], ["La", 0.5533, 0.8778, 0.9305], ["La", 0.3127, 0.4504, 0.937], ["La", 0.6798, 0.1406, 0.7413], ["O", 0.5082, 0.5068, 0.6396], ["La", 0.7123, 0.807, 0.7424], ["O", 0.9512, 0.3068, 0.9025], ["O", 0.2055, 0.5679, 0.7833], ["La", 0.9716, 0.4203, 0.8013], ["O", 0.8223, 0.1753, 0.9632], ["O", 0.0059, 0.622, 0.7606], ["O", 0.6345, 0.1387, 0.8058], ["O", 0.9795, 0.4706, 0.963], ["O", 0.4936, 0.0015, 0.965], ["O", 0.1551, 0.833, 0.6386], ["Ta", 0.3095, 0.0999, 0.718], ["Ta", 0.0421, 0.2008, 0.7379], ["La", 0.1554, 0.825, 0.788], ["O", 0.6675, 0.3222, 0.9621], ["La", 0.432, 0.1392, 0.9324], ["Ta", 0.8348, 0.5196, 0.74], ["La", 0.6863, 0.2175, 0.8555], ["O", 0.4729, 0.1809, 0.7415], ["O", 0.9795, 0.0268, 0.756], ["O", 0.6351, 0.1423, 0.6851], ["O", 0.0687, 0.8172, 0.8896], ["O", 0.905, 0.7958, 0.806], ["O", 0.1316, 0.3057, 0.9659], ["La", 0.7048, 0.5499, 0.6761], ["O", 0.3118, 0.7878, 0.8988], ["O", 0.8403, 0.458, 0.8357], ["La", 0.0118, 0.8891, 0.6744], ["O", 0.1544, 0.4728, 0.692], ["La", 0.9198, 0.3322, 0.673], ["O", 0.1498, 0.4643, 0.841], ["O", 0.1778, 0.8623, 0.9638]]}, "structure_after_r2scan": {"lattice_angstrom": [[9.228, 5.328, 0.0], [-9.228, 5.328, 0.0], [0.0, 0.0, 45.516]], "sites_fractional": [["Si", 0.002, 0.5046, 0.6038], ["Si", 0.1647, 0.8352, 0.6034], ["Si", 0.9983, 0.0001, 0.6017], ["Si", 0.1624, 0.3316, 0.6036], ["Si", 0.3353, 0.6665, 0.6049], ["Si", 0.333, 0.1673, 0.6017], ["Si", 0.4994, 0.5005, 0.6042], ["Si", 0.6679, 0.8338, 0.5931], ["Si", 0.4964, 0.0029, 0.6014], ["Si", 0.6652, 0.3345, 0.6025], ["Si", 0.8381, 0.671, 0.6028], ["Si", 0.827, 0.1623, 0.6017], ["C", 0.1699, 0.6693, 0.5896], ["C", 0.3307, 0.9996, 0.5879], ["C", 0.1658, 0.1676, 0.5887], ["C", 0.3326, 0.5, 0.5899], ["C", 0.4995, 0.8347, 0.589], ["C", 0.5002, 0.3361, 0.5886], ["C", 0.6666, 0.6657, 0.5886], ["C", 0.8333, 0.0009, 0.5866], ["C", 0.664, 0.1676, 0.5881], ["C", 0.8333, 0.5014, 0.5893], ["C", 0.0005, 0.835, 0.5879], ["C", 0.9964, 0.3329, 0.5894], ["Si", 0.1671, 0.6666, 0.5478], ["Si", 0.3324, 1.0, 0.5469], ["Si", 0.167, 0.1669, 0.5473], ["Si", 0.3325, 0.4993, 0.5479], ["Si", 0.4989, 0.8333, 0.5461], ["Si", 0.4997, 0.3338, 0.5472], ["Si", 0.6667, 0.6654, 0.5462], ["Si", 0.8341, 0.0007, 0.5454], ["Si", 0.6661, 0.1677, 0.5468], ["Si", 0.8337, 0.5001, 0.5475], ["Si", 0.0008, 0.8335, 0.547], ["Si", 0.9993, 0.3337, 0.5476], ["C", 0.1667, 0.5, 0.533], ["C", 0.3333, 0.8333, 0.533], ["C", 0.1667, 1.0, 0.533], ["C", 0.3333, 0.3333, 0.533], ["C", 0.5, 0.6667, 0.533], ["C", 0.5, 0.1667, 0.533], ["C", 0.6667, 0.5, 0.533], ["C", 0.8333, 0.8333, 0.533], ["C", 0.6667, 1.0, 0.533], ["C", 0.8333, 0.3333, 0.533], ["C", 0.0, 0.6667, 0.533], ["C", 0.0, 0.1667, 0.533], ["Si", 0.1667, 0.5, 0.4914], ["Si", 0.3333, 0.8333, 0.4914], ["Si", 0.1667, 1.0, 0.4914], ["Si", 0.3333, 0.3333, 0.4914], ["Si", 0.5, 0.6667, 0.4914], ["Si", 0.5, 0.1667, 0.4914], ["Si", 0.6667, 0.5, 0.4914], ["Si", 0.8333, 0.8333, 0.4914], ["Si", 0.6667, 1.0, 0.4914], ["Si", 0.8333, 0.3333, 0.4914], ["Si", 0.0, 0.6667, 0.4914], ["Si", 0.0, 0.1667, 0.4914], ["C", 0.1667, 0.6667, 0.4776], ["C", 0.3333, 0.0, 0.4776], ["C", 0.1667, 0.1667, 0.4776], ["C", 0.3333, 0.5, 0.4776], ["C", 0.5, 0.8333, 0.4776], ["C", 0.5, 0.3333, 0.4776], ["C", 0.6667, 0.6667, 0.4776], ["C", 0.8333, 0.0, 0.4776], ["C", 0.6667, 0.1667, 0.4776], ["C", 0.8333, 0.5, 0.4776], ["C", 0.0, 0.8333, 0.4776], ["C", 0.0, 0.3333, 0.4776], ["Si", 0.1667, 0.6667, 0.4361], ["Si", 0.3333, 0.0, 0.4361], ["Si", 0.1667, 0.1667, 0.4361], ["Si", 0.3333, 0.5, 0.4361], ["Si", 0.5, 0.8333, 0.4361], ["Si", 0.5, 0.3333, 0.4361], ["Si", 0.6667, 0.6667, 0.4361], ["Si", 0.8333, 0.0, 0.4361], ["Si", 0.6667, 0.1667, 0.4361], ["Si", 0.8333, 0.5, 0.4361], ["Si", 0.0, 0.8333, 0.4361], ["Si", 0.0, 0.3333, 0.4361], ["C", 1.0, 0.5, 0.4224], ["C", 0.1667, 0.8333, 0.4224], ["C", 0.0, 0.0, 0.4224], ["C", 0.1667, 0.3333, 0.4224], ["C", 0.3333, 0.6667, 0.4224], ["C", 0.3333, 0.1667, 0.4224], ["C", 0.5, 0.5, 0.4224], ["C", 0.6667, 0.8333, 0.4224], ["C", 0.5, 1.0, 0.4224], ["C", 0.6667, 0.3333, 0.4224], ["C", 0.8333, 0.6667, 0.4224], ["C", 0.8333, 0.1667, 0.4224], ["Si", 1.0, 0.5, 0.3808], ["Si", 0.1667, 0.8333, 0.3808], ["Si", 0.0, 0.0, 0.3808], ["Si", 0.1667, 0.3333, 0.3808], ["Si", 0.3333, 0.6667, 0.3808], ["Si", 0.3333, 0.1667, 0.3808], ["Si", 0.5, 0.5, 0.3808], ["Si", 0.6667, 0.8333, 0.3808], ["Si", 0.5, 1.0, 0.3808], ["Si", 0.6667, 0.3333, 0.3808], ["Si", 0.8333, 0.6667, 0.3808], ["Si", 0.8333, 0.1667, 0.3808], ["C", 0.1667, 0.6667, 0.3669], ["C", 0.3333, 0.0, 0.3669], ["C", 0.1667, 0.1667, 0.3669], ["C", 0.3333, 0.5, 0.3669], ["C", 0.5, 0.8333, 0.3669], ["C", 0.5, 0.3333, 0.3669], ["C", 0.6667, 0.6667, 0.3669], ["C", 0.8333, 0.0, 0.3669], ["C", 0.6667, 0.1667, 0.3669], ["C", 0.8333, 0.5, 0.3669], ["C", 0.0, 0.8333, 0.3669], ["C", 0.0, 0.3333, 0.3669], ["H", 0.1667, 0.6667, 0.3434], ["H", 0.3333, 0.0, 0.3434], ["H", 0.1667, 0.1667, 0.3434], ["H", 0.3333, 0.5, 0.3434], ["H", 0.5, 0.8333, 0.3434], ["H", 0.5, 0.3333, 0.3434], ["H", 0.6667, 0.6667, 0.3434], ["H", 0.8333, 0.0, 0.3434], ["H", 0.6667, 0.1667, 0.3434], ["H", 0.8333, 0.5, 0.3434], ["H", 0.0, 0.8333, 0.3434], ["H", 0.0, 0.3333, 0.3434], ["Si", 0.9937, 0.4916, 0.9996], ["Si", 0.171, 0.8406, 0.9991], ["Si", 0.9994, 0.9998, 0.0075], ["Si", 0.1569, 0.3273, 0.0007], ["Si", 0.3312, 0.6651, 0.9975], ["Si", 0.3311, 0.1704, 0.001], ["Si", 0.5038, 0.5007, 0.0003], ["Si", 0.6667, 0.8293, 0.999], ["Si", 0.4977, 0.9993, 0.0004], ["Si", 0.6642, 0.3295, 0.999], ["Si", 0.8342, 0.6648, 0.9983], ["Si", 0.8307, 0.1677, 0.9994], ["C", 0.1636, 0.6657, 0.0117], ["C", 0.3334, 0.0031, 0.0143], ["C", 0.1642, 0.1659, 0.0155], ["C", 0.3313, 0.4976, 0.0124], ["C", 0.4989, 0.8309, 0.0128], ["C", 0.501, 0.3334, 0.0139], ["C", 0.6697, 0.667, 0.0138], ["C", 0.8316, 0.0001, 0.013], ["C", 0.665, 0.1651, 0.0139], ["C", 0.8307, 0.4976, 0.0131], ["C", 0.9998, 0.8324, 0.0135], ["C", 0.9952, 0.3305, 0.0149], ["Si", 0.1664, 0.6663, 0.0542], ["Si", 0.3337, 0.0005, 0.0553], ["Si", 0.1667, 0.1669, 0.0566], ["Si", 0.3329, 0.5001, 0.0545], ["Si", 0.4993, 0.832, 0.0546], ["Si", 0.501, 0.3333, 0.0552], ["Si", 0.667, 0.6663, 0.055], ["Si", 0.8324, 0.0003, 0.0557], ["Si", 0.6665, 0.167, 0.0551], ["Si", 0.8321, 0.499, 0.0547], ["Si", 0.9999, 0.8324, 0.0558], ["Si", 0.9987, 0.3332, 0.0556], ["C", 0.1667, 0.5, 0.069], ["C", 0.3333, 0.8333, 0.069], ["C", 0.1667, 1.0, 0.069], ["C", 0.3333, 0.3333, 0.069], ["C", 0.5, 0.6667, 0.069], ["C", 0.5, 0.1667, 0.069], ["C", 0.6667, 0.5, 0.069], ["C", 0.8333, 0.8333, 0.069], ["C", 0.6667, 1.0, 0.069], ["C", 0.8333, 0.3333, 0.069], ["C", 0.0, 0.6667, 0.069], ["C", 0.0, 0.1667, 0.069], ["Si", 0.1667, 0.5, 0.1106], ["Si", 0.3333, 0.8333, 0.1106], ["Si", 0.1667, 1.0, 0.1106], ["Si", 0.3333, 0.3333, 0.1106], ["Si", 0.5, 0.6667, 0.1106], ["Si", 0.5, 0.1667, 0.1106], ["Si", 0.6667, 0.5, 0.1106], ["Si", 0.8333, 0.8333, 0.1106], ["Si", 0.6667, 1.0, 0.1106], ["Si", 0.8333, 0.3333, 0.1106], ["Si", 0.0, 0.6667, 0.1106], ["Si", 0.0, 0.1667, 0.1106], ["C", 0.1667, 0.6667, 0.1245], ["C", 0.3333, 0.0, 0.1245], ["C", 0.1667, 0.1667, 0.1245], ["C", 0.3333, 0.5, 0.1245], ["C", 0.5, 0.8333, 0.1245], ["C", 0.5, 0.3333, 0.1245], ["C", 0.6667, 0.6667, 0.1245], ["C", 0.8333, 0.0, 0.1245], ["C", 0.6667, 0.1667, 0.1245], ["C", 0.8333, 0.5, 0.1245], ["C", 0.0, 0.8333, 0.1245], ["C", 0.0, 0.3333, 0.1245], ["Si", 0.1667, 0.6667, 0.166], ["Si", 0.3333, 0.0, 0.166], ["Si", 0.1667, 0.1667, 0.166], ["Si", 0.3333, 0.5, 0.166], ["Si", 0.5, 0.8333, 0.166], ["Si", 0.5, 0.3333, 0.166], ["Si", 0.6667, 0.6667, 0.166], ["Si", 0.8333, 0.0, 0.166], ["Si", 0.6667, 0.1667, 0.166], ["Si", 0.8333, 0.5, 0.166], ["Si", 0.0, 0.8333, 0.166], ["Si", 0.0, 0.3333, 0.166], ["C", 1.0, 0.5, 0.1797], ["C", 0.1667, 0.8333, 0.1797], ["C", 0.0, 0.0, 0.1797], ["C", 0.1667, 0.3333, 0.1797], ["C", 0.3333, 0.6667, 0.1797], ["C", 0.3333, 0.1667, 0.1797], ["C", 0.5, 0.5, 0.1797], ["C", 0.6667, 0.8333, 0.1797], ["C", 0.5, 1.0, 0.1797], ["C", 0.6667, 0.3333, 0.1797], ["C", 0.8333, 0.6667, 0.1797], ["C", 0.8333, 0.1667, 0.1797], ["Si", 1.0, 0.5, 0.2213], ["Si", 0.1667, 0.8333, 0.2213], ["Si", 0.0, 0.0, 0.2213], ["Si", 0.1667, 0.3333, 0.2213], ["Si", 0.3333, 0.6667, 0.2213], ["Si", 0.3333, 0.1667, 0.2213], ["Si", 0.5, 0.5, 0.2213], ["Si", 0.6667, 0.8333, 0.2213], ["Si", 0.5, 1.0, 0.2213], ["Si", 0.6667, 0.3333, 0.2213], ["Si", 0.8333, 0.6667, 0.2213], ["Si", 0.8333, 0.1667, 0.2213], ["C", 0.1667, 0.6667, 0.2351], ["C", 0.3333, 0.0, 0.2351], ["C", 0.1667, 0.1667, 0.2351], ["C", 0.3333, 0.5, 0.2351], ["C", 0.5, 0.8333, 0.2351], ["C", 0.5, 0.3333, 0.2351], ["C", 0.6667, 0.6667, 0.2351], ["C", 0.8333, 0.0, 0.2351], ["C", 0.6667, 0.1667, 0.2351], ["C", 0.8333, 0.5, 0.2351], ["C", 0.0, 0.8333, 0.2351], ["C", 0.0, 0.3333, 0.2351], ["H", 0.1667, 0.6667, 0.2586], ["H", 0.3333, 0.0, 0.2586], ["H", 0.1667, 0.1667, 0.2586], ["H", 0.3333, 0.5, 0.2586], ["H", 0.5, 0.8333, 0.2586], ["H", 0.5, 0.3333, 0.2586], ["H", 0.6667, 0.6667, 0.2586], ["H", 0.8333, 0.0, 0.2586], ["H", 0.6667, 0.1667, 0.2586], ["H", 0.8333, 0.5, 0.2586], ["H", 0.0, 0.8333, 0.2586], ["H", 0.0, 0.3333, 0.2586], ["Ta", 0.0525, 0.3144, 0.868], ["O", 0.33, 0.664, 0.9613], ["La", 0.0664, 0.6698, 0.9336], ["O", 0.8987, 0.2213, 0.8382], ["O", 0.0091, 0.5159, 0.6395], ["O", 0.6533, 0.154, 0.912], ["La", 0.1998, 0.7035, 0.6759], ["O", 0.8187, 0.3996, 0.7052], ["O", 0.7095, 0.9723, 0.7748], ["O", 0.7644, 0.7938, 0.6881], ["O", 0.1618, 0.1538, 0.6996], ["O", 0.4591, 0.5756, 0.7281], ["O", 0.8277, 0.4708, 0.9157], ["O", 0.5011, 0.6995, 0.7871], ["O", 0.27, 0.2812, 0.7462], ["La", 0.3181, 0.4168, 0.6764], ["O", 0.8058, 0.3847, 0.7637], ["O", 0.9847, 0.2247, 0.7701], ["O", 0.7606, 0.6082, 0.74], ["O", 0.3474, 0.1673, 0.6373], ["Ta", 0.5376, 0.9053, 0.7984], ["O", 0.5189, 0.508, 0.9647], ["O", 0.5927, 0.9085, 0.7145], ["O", 0.5158, 0.6684, 0.9079], ["O", 0.3322, 0.0196, 0.6892], ["Ta", 0.391, 0.5076, 0.7662], ["O", 0.5282, 0.2859, 0.8345], ["La", 0.3955, 0.6462, 0.8597], ["O", 0.4663, 0.3497, 0.9104], ["O", 0.5459, 0.8861, 0.8395], ["La", 0.6959, 0.5555, 0.8179], ["O", 0.2435, 0.4136, 0.8876], ["O", 0.6554, 0.3245, 0.6391], ["O", 0.0914, 0.1662, 0.8588], ["O", 0.8521, 0.6688, 0.9628], ["O", 0.4889, 0.4283, 0.7866], ["La", 0.3551, 0.2865, 0.8626], ["O", 0.4903, 0.0041, 0.6375], ["Ta", 0.4951, 0.1607, 0.6638], ["O", 0.1869, 0.0735, 0.808], ["O", 0.1916, 0.7903, 0.8357], ["O", 0.336, 0.059, 0.8802], ["O", 0.9767, 0.999, 0.6365], ["O", 0.3187, 0.1881, 0.9661], ["O", 0.1537, 0.3295, 0.6392], ["O", 0.5233, 0.5383, 0.8511], ["O", 0.8064, 0.1324, 0.6367], ["O", 0.3723, 0.8961, 0.7837], ["La", 0.9554, 0.0432, 0.8108], ["O", 0.988, 0.6826, 0.6996], ["O", 0.8409, 0.6794, 0.6381], ["Ta", 0.2109, 0.86, 0.873], ["O", 0.3577, 0.6819, 0.6407], ["O", 0.4796, 0.3055, 0.6882], ["La", 0.6469, 0.921, 0.6688], ["O", 0.2268, 0.9948, 0.7449], ["Ta", 0.81, 0.3005, 0.9337], ["La", 0.6742, 0.574, 0.9244], ["O", 0.9059, 0.1516, 0.7114], ["La", 0.4259, 0.1744, 0.7901], ["O", 0.6776, 0.8311, 0.9636], ["La", 0.5406, 0.8641, 0.9313], ["La", 0.3108, 0.4394, 0.9363], ["La", 0.7, 0.1557, 0.7383], ["O", 0.5127, 0.5111, 0.64], ["La", 0.6981, 0.7969, 0.7402], ["O", 0.9493, 0.3063, 0.9037], ["O", 0.2196, 0.4816, 0.7794], ["La", 0.9941, 0.4304, 0.7988], ["O", 0.8199, 0.1708, 0.9635], ["O", 0.051, 0.6304, 0.7614], ["O", 0.612, 0.1167, 0.8028], ["O", 0.9753, 0.4648, 0.9636], ["O", 0.4902, 0.9991, 0.9649], ["O", 0.1577, 0.8376, 0.6391], ["Ta", 0.3307, 0.1474, 0.7208], ["Ta", 0.0487, 0.1623, 0.7379], ["La", 0.1148, 0.8401, 0.7883], ["O", 0.6636, 0.3179, 0.9624], ["La", 0.4257, 0.1333, 0.9314], ["Ta", 0.8896, 0.5435, 0.7358], ["La", 0.6812, 0.215, 0.8503], ["O", 0.5072, 0.2094, 0.741], ["O", 0.9677, 0.9748, 0.7501], ["O", 0.6388, 0.1418, 0.6842], ["O", 0.0386, 0.7937, 0.8925], ["O", 0.8858, 0.803, 0.8079], ["O", 0.1314, 0.3044, 0.9661], ["La", 0.7144, 0.5468, 0.6766], ["O", 0.291, 0.7742, 0.8972], ["O", 0.8259, 0.4463, 0.8315], ["La", 0.0224, 0.9082, 0.6753], ["O", 0.1576, 0.4842, 0.6922], ["La", 0.9318, 0.3173, 0.671], ["O", 0.1421, 0.4788, 0.8438], ["O", 0.1759, 0.8593, 0.9637]]}, "definitions": "The barrier for holes is the channel's valence edge less the insulator's, and that for electrons is the insulator's conduction edge less the channel's. By our own rule, the glass's valence edge passes over one filled level for every 20 anions, which in oxides usually puts it 0.2 to 0.7 eV under the highest, and with nitrogen can put it further. Its conduction edge passes over up to as many empty levels that are spread over fewer than ten atoms.", "run_times": ["r²SCAN and HSE06 on the channel's crystal (8 atoms): 8 s on 16 vCPUs (Intel Xeon).", "melt, quench and vibrations of the glass with PET-MAD, 6 runs (95 atoms): 2,157 to 3,503 s each on 4 vCPUs (AMD EPYC).", "r²SCAN relaxation of the glass in the DFT code, 6 runs (95 atoms): 153 to 1,189 s each on 16 vCPUs (AMD EPYC, Intel Xeon).", "levels of the glass in the DFT code, once with HSE06 and twice with dielectric-dependent PBE0, 6 runs (95 atoms): 379 to 467 s each on 16 vCPUs (AMD EPYC, Intel Xeon).", "melt and quench of the insulator on the channel with PET-MAD, 10 runs (264 atoms): 1,198 to 1,435 s each on 16 vCPUs (AMD EPYC).", "r²SCAN relaxation of the stack in the DFT code, 10 runs (360 atoms): 215 to 1,100 s each on 16 vCPUs (AMD EPYC, Intel Xeon)."]}